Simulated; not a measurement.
{"material": "amorphous Si₅₀La₃₁Zr₁₉ oxynitride with 39% N", "nominal_atomic_percent": {"La": 12.19, "N": 23.67, "O": 37.02, "Si": 19.65, "Zr": 7.47}, "how_its_cells_were_made": "The learned potential PET-MAD-S 1.6 cooled 6 melts of about 100 atoms (starting temperature 3700 to 4200 K) at 81 to 93 K/ps, with its pressure corrected to DFT's, to 45% of their starting temperature, and then to 300 K in a few ps. VASP, in r²SCAN+rVV10 without spin, then relaxed each glass's atoms and volume at 0 K. Springs kept the hot anions from pairing. So fast a quench leaves more disorder than a real glass has, and the composition may really crystallise or unmix.", "cell": "Number 5 of 6. One cell's values scatter about the glass's.", "atoms_in_the_cell": {"La": 12, "N": 24, "O": 38, "Si": 20, "Zr": 8}, "structure": {"method": "A learned potential's quench, last relaxed in r²SCAN+rVV10 by our DFT code.", "cubic_cell_side_angstrom": 11.159, "positions_angstrom": {"La": [[9.21, 1.13, 3.5], [0.68, 3.48, 5.82], [4.05, 5.25, 5.89], [1.04, 5.98, 2.8], [8.34, 5.94, 5.14], [5.61, 10.75, 9.31], [0.19, 4.27, 10.54], [6.69, 3.59, 1.54], [2.11, 7.15, 9.57], [4.2, 6.46, 1.35], [7.02, 3.41, 8.39], [6.6, 7.01, 10.0]], "N": [[3.36, 1.5, 2.88], [5.9, 7.99, 1.01], [7.85, 1.69, 1.81], [5.45, 1.22, 0.63], [10.54, 2.2, 9.63], [10.7, 1.03, 1.41], [7.47, 1.43, 5.5], [6.85, 10.23, 1.98], [5.82, 1.31, 7.74], [2.76, 4.35, 10.29], [5.95, 7.34, 5.71], [6.33, 10.06, 6.24], [10.48, 9.54, 7.04], [4.54, 0.64, 5.4], [1.62, 5.68, 5.11], [3.93, 10.26, 1.41], [10.35, 6.77, 6.65], [0.4, 8.75, 4.36], [11.04, 3.05, 3.55], [9.92, 9.36, 2.07], [10.35, 10.02, 10.69], [7.83, 0.38, 10.73], [8.21, 3.65, 3.78], [5.07, 8.71, 3.46]], "O": [[3.16, 8.08, 5.79], [3.34, 5.81, 8.09], [1.68, 3.83, 1.49], [2.43, 7.91, 2.0], [6.84, 6.57, 3.16], [0.83, 11.12, 8.65], [8.58, 6.8, 0.75], [3.58, 11.15, 8.44], [1.52, 2.2, 7.67], [8.53, 5.42, 8.38], [10.3, 1.22, 7.05], [9.33, 10.29, 4.7], [4.08, 7.24, 10.4], [0.19, 5.11, 8.46], [9.95, 7.72, 9.08], [5.97, 8.42, 8.31], [8.82, 7.94, 3.91], [4.17, 3.43, 7.97], [6.63, 4.15, 5.96], [2.65, 9.97, 3.75], [2.84, 1.8, 0.47], [1.57, 8.56, 7.87], [7.77, 3.34, 10.59], [0.62, 0.46, 3.99], [0.43, 6.64, 0.23], [5.59, 2.77, 3.99], [1.69, 10.53, 6.14], [9.76, 4.23, 6.46], [5.47, 4.9, 9.58], [8.39, 10.48, 8.52], [1.28, 10.26, 1.46], [9.66, 3.81, 1.34], [4.43, 6.07, 3.79], [10.03, 5.57, 3.33], [8.2, 8.2, 6.95], [3.21, 2.88, 5.3], [4.35, 4.02, 1.3], [8.04, 8.88, 10.6]], "Si": [[5.61, 7.19, 4.05], [9.76, 8.1, 7.51], [6.59, 8.48, 6.81], [7.04, 2.99, 4.86], [10.82, 10.51, 1.1], [9.97, 9.06, 3.79], [1.24, 10.26, 4.57], [5.38, 9.39, 1.88], [8.75, 10.27, 10.11], [4.15, 1.94, 4.3], [9.71, 4.01, 2.97], [3.03, 3.47, 0.55], [0.88, 9.99, 7.52], [3.99, 0.9, 1.38], [9.98, 5.37, 7.63], [6.11, 0.61, 6.2], [0.2, 1.45, 8.36], [3.92, 4.62, 9.07], [6.94, 0.49, 1.07], [2.56, 9.52, 2.12]], "Zr": [[10.03, 7.9, 11.05], [4.34, 9.52, 5.2], [1.15, 1.85, 2.42], [7.81, 8.17, 2.0], [9.16, 1.97, 0.03], [1.18, 7.44, 5.92], [3.63, 1.54, 7.32], [8.97, 10.94, 6.66]]}}, "density": {"method": "The volume that VASP's r²SCAN+rVV10 gave after the learned potential's quench.", "known_error": "It was 4% from the measured density (root mean square) in 45 oxide glasses and dense films.", "g_per_cm3": 4.66}, "thermal_conductivity": {"method": "Calculated by the harmonic theory of Allen and Feldman, in r²SCAN+rVV10 without spin, by our plane-wave PAW DFT code. That relaxed the cell's atoms again at its volume, to 0.003 eV/Å, and found its force constants by perturbation theory, at 500 eV and Γ. They were interpolated to 4×4×4 wavevectors, with the long-ranged forces of the Born charges. A mode's diffusivity sums its couplings to the others by the heat flux, and we gave that sum's delta function a Gaussian's standard deviation of 1.3 meV, which is four spacings of the lower half of the modes. The modes have Bose–Einstein statistics, and the structure is frozen at every temperature. Anharmonicity, the long free paths of sound waves, any electrons' heat and a film's interfaces are left out.", "known_error": "It usually reads low, and it failed its check on films. For about 55 bulk oxide glasses at room temperature, it gave a median 0.8 of the measured value, and 0.65 to 1.1 for eight in ten. About a quarter of those were measured as diffusivities, which we multiplied by our own heat capacities. For 19 oxide and nitride films the median was 0.8 too, but that range was 0.5 to 1.6, and it predicted the changes between one laboratory's films no better than assuming none. In–Zn and In–Ga–Zn oxides read 0.45 to 0.75, and no oxide of Hf or Zr could be checked. Other temperatures are nearly unchecked, and the cold values can be much lower still, as Si₃N₄'s was at 100 K.", "at_300_k_w_per_m_k": 0.7, "along_x_y_and_z_at_300_k_w_per_m_k": [0.738, 0.624, 0.738], "by_temperature_w_per_m_k": {"100 K": 0.352, "150 K": 0.481, "200 K": 0.576, "250 K": 0.647, "300 K": 0.7, "400 K": 0.77, "500 K": 0.812, "600 K": 0.838}}, "dielectric_response": {"method": "Perturbation theory in r²SCAN+rVV10 by our DFT code, on a shifted 2×2×2 mesh, with the ions' part from the harmonic modes at Γ. One soft mode can dominate that part in a cell.", "known_error": "These weren't themselves checked against measurements. In 356 oxide cells both constants were a median 2% above those of a method in VASP, whose static constant erred by about 25% against measured oxides. That one was 1.6 to 1.8 times too high for five of nine films with much La or Zr, and only 0.4 to 0.6 of the four highest measured constants, those of Nb₂O₅, SrTa₂O₆, LaLuO₃ and a bismuth borate.", "electronic_dielectric_constant": 4.25, "static_dielectric_constant": 17.4, "mean_born_charges_e": {"La": 4.13, "N": -2.69, "O": -2.3, "Si": 3.27, "Zr": 4.62}}, "run_times": ["r²SCAN+rVV10 relaxation, perturbation theory with a field and Allen–Feldman sums in our DFT code (102 atoms): 517 s on 16 vCPUs (AMD EPYC)."]}